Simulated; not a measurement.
{"formula": "Cd2UO5", "space_group": "C2/c", "property": "refractive index and optical absorption", "method": {"name": "r²SCAN by independent particles, moved to HSE06's gap, without excitons, local fields, phonons or spin–orbit coupling", "program": "dft", "known_error": "In our tests on 54 crystals with direct gaps over 1.2 eV, it missed the refractive index measured below the gap by 3% on average, while Abbe numbers were about a quarter too high, and absorption near the edge was often only half the measured."}, "notes": ["The onsets share the error of HSE06's gap. In our three tests on gaps that end in an empty f level, HSE06 without spin–orbit coupling lay 0 to 1.1 eV above the measured optical gap.", "Coordinates of k are in the reciprocal axes of the conventional cell.", "The remaining notes are on the crystal's structure and ground state.", "Where empty 5f levels set the gap, that in r²SCAN can be far narrower than a hybrid functional's, and we haven't tested it against measurement.", "With spin–orbit coupling a gap in r²SCAN is usually too narrow, so it needn't be nearer the real one than the gap without."], "caution": "Some of these results are doubtful; see the notes after them.", "values": {"refractive_index_at_long_wavelengths": 2.03, "electronic_permittivity": 4.13, "refractive_index_at_589_nm": 2.08, "refractive_index_at_589_nm_by_polarisation": {"along c": 2.0, "along b": 2.12, "perpendicular to the bc plane": 2.13}, "birefringence_at_long_wavelengths": 0.126, "birefringence_at_589_nm": 0.132, "abbe_number": 28, "onset_of_direct_absorption_at_1_per_μm_eV": 4.15, "onset_above_band_gap_eV": 0.23, "onset_of_direct_absorption_at_10_per_μm_eV": 4.72, "direct_absorption_at_589_nm_per_μm": 0, "efficiency_of_an_ideal_solar_cell_0.5_μm_thick_by_direct_absorption_percent": 0.0}, "structure": {"cell": {"a": 11.642, "b": 5.368, "c": 8.045, "beta": 111.25}, "sites": [["Cd", "8f", 0.1503, 0.4813, 0.2776], ["U", "4a", 0, 0, 0], ["O", "4e", 0, 0.1943, 0.25], ["O", "8f", 0.0906, 0.2954, 0.9681], ["O", "8f", 0.1656, 0.1723, 0.6377]], "relaxed_in": "r²SCAN", "starting_structure": "a calculated one from the Materials Project"}, "ground_state": {"method": "r²SCAN", "program": "dft", "energy_above_hull_meV_per_atom": 22, "magnetic_order": "none"}, "notes_on_the_results": {"notes": ["Every transition is moved up by 1.66 eV, which makes the least direct gap 3.91 eV, as in HSE06. That is also its band gap.", "The transition across r²SCAN's least direct gap, at the zone-boundary point k = (0.5, 0.5, 0), is forbidden or nearly so: its Kane energy 2|p|²/m is under 0.01 eV. No transition at that point up to 3.0 eV higher has a mean Kane energy of 1 eV.", "Some polarisation reaches 1 per μm at 4.12 eV, and at 4.53 eV all of them do, a spread of 0.41 eV. The first polarisation lies at 32° from a and the last along b, 90° apart. In between, the strongest absorption falls back to 1.9 per μm, at 4.46 eV.", "Up to 11 eV, the mean ε₂, smoothed, has peaks of 2.8 at 5.5 eV and 5.3 at 7.8 eV.", "With an empty 5f shell, the real absorption can begin far under HSE06's gap. UO₃'s begins about 1 eV under it (Wei et al., Chem. Sci. 16, 6744, 2025), and uranyl salts absorb from 2.5 eV (Skrodzki et al., Sci. Rep. 8, 11629, 2018), though our HSE06 gives UO₂F₂ a gap of 5.0 eV. If p, d or f levels of uranium form a band edge, spin–orbit coupling mixes them, which can brighten a weak or forbidden transition, though not one that parity forbids, and can shrink the spread between polarisations. r²SCAN misplaces the f levels of uranium, so the transitions from or to them are unreliable.", "Spin–orbit coupling, which is left out, narrows the least direct gap by 0.29 eV, and may move the onsets by as much."]}, "run_times": {"this_property": ["HSE06 single point with band energies (16 atoms, 45 k-points, bands at 5 k-points): 2.3 min on 16 vCPUs (AMD EPYC).", "r²SCAN single point with independent-particle optics, 2 runs (16 atoms, 72 k-points): 26 s (1 k-point for the optics, 48 empty bands) and 6.2 min (74 empty bands) on 4 vCPUs (AMD EPYC).", "Together these used 64 vCPU-minutes."]}}